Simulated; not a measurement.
{"formula": "Sr(NO3)2", "space_group": "Pa-3", "property": "the elastic constants, and the bulk, shear and Young's moduli", "method": {"name": "small strains, starting from the crystal as relaxed in BEEF-vdW", "program": "VASP 6.6.1", "run_in": "BEEF-vdW", "as_run": ["VASP strained the relaxed crystal, in BEEF-vdW."], "in_general": "The cell is strained slightly along each independent direction, its atoms are relaxed, and the elastic constants are read from the stresses, in the ground state's own method and magnetic order. The moduli are Hill's means for a dense polycrystal at 0 K. They say how a perfect crystal gives at first, and nothing of when it yields or breaks. Our DFT code, VASP or ABINIT gives the forces and stresses, and our own scripts fit the constants to them. Outside our DFT code they also relax the atoms, and they correct VASP's stress for its cutoff."}, "notes": ["VASP strained the relaxed crystal, in BEEF-vdW."], "structure": {"cell": {"a": 7.981}, "sites": [["Sr", "4a", 0, 0, 0], ["N", "8c", 0.3452, 0.3452, 0.3452], ["O", "24d", 0.0261, 0.7265, 0.7878]], "relaxed_in": "BEEF-vdW", "starting_structure": "a measured one from the Crystallography Open Database"}, "values": {"bulk_modulus_in_GPa": 28, "shear_modulus_in_GPa": 10, "Young's_modulus_in_GPa": 26}, "notes_on_the_results": {"notes": ["Elastic constants in GPa (atoms relaxed under strains of about 1%): C₁₁ = 35.8, C₁₂ = 23.6, C₄₄ = 13.2.", "A polycrystal, by Hill's mean: bulk modulus 27.7 GPa, shear modulus 9.7 GPa, Young's modulus 26.0 GPa, Poisson's ratio 0.34."]}, "run_times": {"this_calculation": ["The learned potential PET-OMat, finite-difference Hessian to precondition DFT's relaxation, 3 runs (36 atoms): 13 to 15 s each on 4 vCPUs (AMD EPYC), summing to 42 s.", "VASP, BEEF-vdW relaxation in a fixed cell for the elastic constants, 3 runs (36 atoms, 54 k-points): from 7.7 min (3 steps) to 26 min (5 steps) on 32 vCPUs, summing to 49 min.", "Together these used 26 vCPU-hours."]}}